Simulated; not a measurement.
{"material": "amorphous SiO₂/largely crystalline HfO₂ with an oxide layer of 50% Lu and 50% Ti", "family": "dipole layers between amorphous silica and largely crystalline hafnia", "design": {"dopant": "Lu", "codopant": "Ti", "share": 50}, "added_cations_1e14_per_cm2": {"Lu": 3.63, "Ti": 3.63}, "method": "Learned potentials made this structure. NEP89 quenched the two films, and PET-MAD relaxed them, and then, with every mass set to 25 u, melted the middle of the stack at 5000 K, held it at 3200 K for 4.5 ps, cooled it to 1400 K in 9 ps and then to 100 K, and relaxed it. r²SCAN at 500 eV (PAW, Γ point, dipole correction) then relaxed it for up to 12 steps, towards 0.12 eV/Å. Atoms tagged 0 stayed where the potentials put them, and those tagged 2 moved as one body. The undoped stacks' and crystalline oxides' values were calculated beforehand in the DFT code, with the same PAW files. A threshold shift is the vacuum step of a blank, which is the same stack with a layer of HfO₂, less this stack's.", "check_against_measurements": "This method missed its check: for six elements, differences between mean shifts were 0.32 V off, where 0.25 was allowed and predicting no change gives 0.44. That supports a large change's direction, and not its size. The other quantities are unchecked. No measured shift was compared for Lu. Measured with Ti alone, in other stacks: about +0.25 V for 1 nm of its oxide (Maeng et al., Applied Physics Letters 96, 082905, 2010).", "limits": "There is no silicon channel, gate metal or fixed charge, and the layer was put at the interface by hand. The potentials have no explicit long-range electrostatics. PET-MAD's energies favour large dipoles more than r²SCAN's do, so it probably exaggerates differences between layers. The slab's free faces can set its gap. The melt's height is fixed by an assumed volume for each oxide, which the added thickness mostly repeats.", "note": "This is one small glass. Its step scatters from glass to glass by 0.6 to 1.2 V, depending on the layer, so only the mean of many is a prediction. A state's shares are as the DFT code divides it among the atoms, and another division would give other shares.", "zero_of_the_shifts": "The blank only adds HfO₂ to HfO₂, which should shift nothing, yet its vacuum step lies 0.26 ± 0.05 V from that of the stack with no layer, for an unknown cause. So the zero of these shifts is unsure by about that much, and those from the blank were mostly more negative than the measured ones. This layer's mean shift is negative from the blank and positive from the stack with no layer, so the calculation doesn't show which way it moves a threshold.", "threshold_shift_of_all_cells_V": {"mean": -0.128, "standard_error": 0.069, "cells": 127, "mean_from_the_stack_with_no_layer": 0.135}, "r2SCAN": {"vacuum_step_hafnia_less_silica_eV": -1.839, "slab_gap_eV": 2.949, "highest_filled_state_shares": {"O": 0.91, "Si": 0.03, "Hf": 0.0, "Lu": 0.06, "Ti": 0.0}, "lowest_empty_state_shares": {"O": 0.2, "Si": 0.0, "Hf": 0.04, "Lu": 0.01, "Ti": 0.75}, "threshold_shift_V": 0.864, "largest_force_left_eV_per_angstrom": 0.08, "dopants": {"Lu": {"effective_coordination_number": 5.3, "oxygen_bond_angstrom": 2.194, "share_of_its_oxygens_on_Si": 0.5, "share_of_its_oxygens_on_Hf": 0.67}, "Ti": {"effective_coordination_number": 4.36, "oxygen_bond_angstrom": 1.867, "share_of_its_oxygens_on_Si": 0.26, "share_of_its_oxygens_on_Hf": 0.68}}, "Si_O_Si_bridges": 41, "oxygens_on_one_Si": 14, "O_O_bonds": 0}, "structure_from_the_learned_potentials": {"cell_angstrom": [10.5, 10.5, 29.0], "elements": "O O O O O O Si O Si Si Si O O O O O Si Si Si O O O O O O Si Si Si O O O Si O O O O Si O O O O Si O O O O Si Si O O Si Si O O Si O O O O O Si Si Si Si O O O Si O O O Si O O Hf O O Hf O Hf O O O Hf O Hf O O O O Hf O Hf Hf Hf Hf O O O O O O Hf O O O Hf O Hf O O O O Hf O O Hf Hf O O O Hf O O Hf O Hf O O O Hf Hf O O O Hf Hf O O O O Hf O O O O Lu Ti O Lu O O O O Ti O O O O Lu Lu O O Ti Ti O", "tags": "1011100110110100010100100110001000010111100100001000111100111110010101012111221222212211122121112112112221111211222212122112211221112212211122211111111111111111111111", "positions_angstrom": [[7.786, 2.635, 9.819], [5.072, 6.774, 6.512], [4.135, 7.364, 9.562], [8.16, 4.148, 11.873], [1.499, 0.388, 12.504], [7.881, 7.636, 6.174], [1.552, 8.604, 6.517], [5.546, 9.107, 10.627], [3.173, 6.036, 9.646], [4.148, 9.952, 6.349], [7.962, 0.183, 11.629], [2.924, 8.982, 11.344], [2.979, 3.093, 6.419], [5.686, 3.575, 11.322], [3.766, 5.393, 8.241], [9.77, 1.144, 8.606], [4.413, 2.364, 6.65], [4.274, 9.902, 11.302], [8.202, 1.289, 9.01], [3.573, 5.114, 10.894], [1.189, 4.68, 8.001], [5.832, 3.13, 6.342], [10.297, 0.02, 14.585], [2.469, 7.542, 7.381], [9.342, 5.638, 5.453], [1.392, 9.488, 11.455], [4.121, 4.574, 14.91], [9.357, 4.074, 5.9], [6.7, 7.83, 8.366], [0.802, 9.751, 7.38], [1.568, 6.391, 9.669], [0.252, 5.694, 8.862], [4.373, 0.968, 5.802], [9.897, 6.681, 7.861], [2.63, 5.498, 5.918], [6.471, 6.743, 10.668], [3.447, 0.871, 8.804], [9.541, 0.305, 11.939], [0.788, 9.892, 10.0], [4.488, 4.83, 13.366], [8.775, 6.733, 12.034], [7.42, 2.819, 6.622], [1.883, 1.278, 8.62], [3.301, 2.824, 12.255], [0.444, 3.66, 5.812], [4.423, 2.023, 8.239], [1.805, 4.212, 6.544], [0.62, 0.262, 8.62], [8.397, 7.978, 15.122], [3.784, 10.035, 7.942], [9.432, 7.019, 6.321], [6.34, 7.835, 6.788], [5.38, 5.144, 15.865], [9.822, 5.157, 10.071], [5.685, 7.761, 9.692], [10.487, 5.001, 12.735], [8.34, 2.939, 5.214], [7.462, 1.465, 7.555], [4.58, 10.459, 12.756], [3.872, 0.637, 10.323], [4.24, 4.053, 11.926], [9.327, 5.242, 11.621], [10.255, 5.19, 14.329], [3.541, 6.37, 6.967], [8.438, 3.956, 7.298], [7.807, 0.06, 9.993], [2.795, 9.296, 5.644], [7.185, 3.0, 11.289], [5.598, 9.187, 6.224], [7.538, 9.338, 12.408], [0.24, 7.899, 5.778], [0.011, 0.817, 13.126], [7.875, 3.063, 21.768], [6.809, 9.439, 18.352], [10.113, 7.871, 18.55], [8.411, 6.76, 18.21], [7.874, 10.064, 21.768], [4.036, 1.31, 22.265], [9.117, 5.049, 20.179], [1.371, 6.558, 23.36], [7.918, 1.312, 23.725], [10.403, 6.56, 21.966], [10.402, 3.06, 21.968], [5.708, 2.721, 19.754], [2.665, 4.809, 23.736], [1.371, 3.058, 23.361], [1.234, 9.194, 18.687], [9.298, 1.294, 20.126], [9.108, 8.525, 20.096], [7.918, 4.811, 23.723], [6.625, 3.058, 23.355], [5.819, 6.578, 18.978], [9.288, 4.81, 22.252], [2.408, 2.932, 19.628], [0.566, 3.997, 17.275], [7.762, 0.046, 19.752], [0.225, 1.309, 23.781], [0.517, 3.411, 19.3], [7.875, 0.632, 15.982], [5.478, 1.308, 23.786], [2.631, 3.662, 17.714], [5.099, 2.801, 17.815], [1.371, 10.058, 23.361], [0.224, 4.81, 23.782], [2.624, 6.562, 21.779], [2.062, 1.172, 18.35], [8.881, 3.205, 19.346], [9.129, 3.915, 17.541], [3.615, 1.625, 16.845], [10.401, 10.059, 21.969], [0.591, 6.489, 14.822], [6.916, 4.298, 19.428], [5.149, 10.059, 21.973], [6.625, 6.558, 23.354], [2.666, 1.312, 23.737], [5.478, 8.308, 23.786], [7.031, 6.349, 15.233], [9.288, 1.309, 22.253], [0.071, 1.847, 16.842], [2.623, 3.064, 21.777], [7.876, 6.563, 21.768], [5.006, 8.32, 18.156], [2.895, 5.482, 15.503], [2.666, 8.311, 23.734], [4.037, 8.309, 22.263], [5.215, 0.911, 15.946], [7.686, 9.253, 16.471], [5.478, 4.809, 23.786], [7.917, 8.31, 23.722], [7.2, 3.091, 15.578], [2.829, 10.064, 19.575], [0.885, 0.036, 16.844], [0.224, 8.308, 23.783], [5.149, 3.059, 21.973], [1.354, 8.584, 15.953], [6.625, 10.058, 23.355], [9.289, 8.309, 22.252], [3.485, 7.082, 17.476], [6.323, 1.07, 20.553], [4.062, 8.547, 20.017], [5.15, 6.558, 21.971], [4.036, 4.808, 22.264], [2.623, 10.065, 21.778], [7.409, 1.859, 18.478], [6.13, 7.882, 16.401], [6.319, 6.884, 13.546], [10.338, 8.366, 14.209], [6.589, 1.9, 16.639], [3.987, 10.094, 17.901], [3.307, 1.32, 13.613], [8.672, 5.322, 14.692], [0.767, 6.177, 17.599], [3.767, 3.001, 15.196], [2.344, 0.702, 15.614], [7.174, 7.557, 12.124], [7.252, 1.575, 12.117], [3.785, 1.446, 20.138], [4.034, 4.23, 19.927], [9.534, 9.354, 17.348], [4.452, 5.13, 17.921], [9.201, 2.346, 15.264], [0.299, 3.998, 15.285], [10.193, 2.322, 13.429], [7.556, 6.095, 19.656], [1.949, 6.882, 16.314], [0.53, 8.467, 12.297]]}, "structure_after_r2SCAN": {"cell_angstrom": [10.5, 10.5, 29.0], "elements": "O O O O O O Si O Si Si Si O O O O O Si Si Si O O O O O O Si Si Si O O O Si O O O O Si O O O O Si O O O O Si Si O O Si Si O O Si O O O O O Si Si Si Si O O O Si O O O Si O O Hf O O Hf O Hf O O O Hf O Hf O O O O Hf O Hf Hf Hf Hf O O O O O O Hf O O O Hf O Hf O O O O Hf O O Hf Hf O O O Hf O O Hf O Hf O O O Hf Hf O O O Hf Hf O O O O Hf O O O O Lu Ti O Lu O O O O Ti O O O O Lu Lu O O Ti Ti O", "tags": "1011100110110100010100100110001000010111100100001000111100111110010101012111221222212211122121112112112221111211222212122112211221112212211122211111111111111111111111", "positions_angstrom": [[7.778, 2.624, 9.822], [5.072, 6.774, 6.512], [4.18, 7.352, 9.57], [8.238, 4.076, 11.9], [1.468, 0.341, 12.429], [7.881, 7.636, 6.174], [1.552, 8.604, 6.517], [5.506, 9.301, 10.369], [3.196, 6.048, 9.648], [4.148, 9.952, 6.349], [7.908, 0.08, 11.657], [2.971, 9.003, 11.238], [2.979, 3.093, 6.419], [5.733, 3.56, 11.343], [3.766, 5.393, 8.241], [9.77, 1.144, 8.606], [4.413, 2.364, 6.65], [4.287, 9.961, 11.215], [8.202, 1.289, 9.01], [3.636, 5.15, 10.9], [1.189, 4.68, 8.001], [5.832, 3.13, 6.342], [10.57, -0.208, 14.608], [2.469, 7.542, 7.381], [9.342, 5.638, 5.453], [1.432, 9.453, 11.39], [4.35, 4.392, 14.898], [9.357, 4.074, 5.9], [6.7, 7.83, 8.366], [0.802, 9.751, 7.38], [1.578, 6.377, 9.676], [0.252, 5.694, 8.862], [4.373, 0.968, 5.802], [9.897, 6.681, 7.861], [2.63, 5.498, 5.918], [6.478, 6.898, 10.773], [3.447, 0.871, 8.804], [9.442, 0.004, 12.164], [0.744, 9.884, 9.991], [4.548, 4.796, 13.363], [8.971, 6.633, 12.049], [7.42, 2.819, 6.622], [1.883, 1.278, 8.62], [3.283, 2.874, 12.198], [0.444, 3.66, 5.812], [4.423, 2.023, 8.239], [1.805, 4.212, 6.544], [0.62, 0.262, 8.62], [8.61, 7.857, 15.002], [3.784, 10.035, 7.942], [9.432, 7.019, 6.321], [6.34, 7.835, 6.788], [5.592, 5.025, 15.828], [9.819, 5.083, 10.023], [5.705, 7.838, 9.698], [10.689, 4.81, 12.58], [8.34, 2.939, 5.214], [7.462, 1.465, 7.555], [4.606, 10.462, 12.689], [3.803, 0.741, 10.348], [4.28, 4.066, 11.908], [9.435, 5.125, 11.595], [10.644, 5.02, 14.184], [3.541, 6.37, 6.967], [8.438, 3.956, 7.298], [7.881, 0.046, 10.013], [2.795, 9.296, 5.644], [7.22, 2.958, 11.309], [5.598, 9.187, 6.224], [7.314, 9.235, 12.351], [0.24, 7.899, 5.778], [0.008, 0.648, 13.184], [8.094, 2.872, 21.582], [7.016, 9.379, 18.112], [10.289, 7.75, 18.289], [8.618, 6.543, 17.901], [8.093, 9.874, 21.582], [4.255, 1.119, 22.079], [9.362, 4.877, 19.984], [1.59, 6.368, 23.174], [8.138, 1.121, 23.539], [10.622, 6.37, 21.78], [10.621, 2.87, 21.782], [5.986, 2.584, 19.623], [2.885, 4.618, 23.55], [1.59, 2.868, 23.175], [1.364, 9.031, 18.589], [9.55, 1.131, 19.941], [9.255, 8.262, 19.877], [8.137, 4.62, 23.537], [6.845, 2.867, 23.169], [6.082, 6.442, 18.832], [9.507, 4.619, 22.067], [2.65, 2.723, 19.478], [0.957, 3.924, 17.102], [8.03, -0.123, 19.55], [0.444, 1.118, 23.595], [0.783, 3.266, 19.108], [8.177, 0.675, 15.774], [5.698, 1.117, 23.6], [2.912, 3.486, 17.627], [5.309, 2.56, 17.719], [1.591, 9.867, 23.175], [0.443, 4.62, 23.596], [2.844, 6.372, 21.593], [2.274, 0.989, 18.205], [9.191, 3.06, 19.092], [9.461, 3.847, 17.308], [3.906, 1.296, 16.746], [10.62, 9.868, 21.784], [1.003, 6.326, 14.599], [7.177, 4.15, 19.197], [5.368, 9.868, 21.787], [6.844, 6.367, 23.168], [2.885, 1.122, 23.551], [5.697, 8.117, 23.6], [7.367, 6.118, 15.336], [9.508, 1.119, 22.067], [0.282, 1.786, 16.7], [2.842, 2.873, 21.592], [8.095, 6.372, 21.582], [5.275, 8.179, 18.013], [3.109, 5.183, 15.634], [2.885, 8.121, 23.549], [4.257, 8.118, 22.077], [5.563, 0.572, 15.935], [7.817, 9.265, 16.197], [5.697, 4.618, 23.6], [8.137, 8.12, 23.536], [7.258, 3.135, 15.568], [2.997, 9.859, 19.414], [0.986, -0.029, 16.638], [0.443, 8.117, 23.597], [5.368, 2.868, 21.787], [1.504, 8.413, 15.922], [6.844, 9.867, 23.169], [9.508, 8.118, 22.066], [3.73, 6.976, 17.354], [6.563, 0.872, 20.311], [4.284, 8.378, 19.854], [5.369, 6.367, 21.785], [4.255, 4.618, 22.078], [2.842, 9.874, 21.593], [7.718, 1.731, 18.287], [6.374, 7.741, 16.266], [6.622, 6.514, 13.637], [10.564, 8.164, 14.135], [6.818, 1.782, 16.538], [4.155, 9.882, 17.74], [3.283, 1.316, 13.49], [9.084, 5.098, 14.706], [1.008, 6.058, 17.463], [4.104, 2.783, 15.107], [2.55, 0.563, 15.492], [7.339, 7.4, 12.25], [7.274, 1.52, 12.115], [4.006, 1.228, 19.982], [4.289, 4.053, 19.809], [9.625, 9.291, 17.198], [4.634, 4.997, 17.818], [9.313, 2.606, 15.284], [0.75, 3.833, 15.103], [10.165, 2.15, 13.441], [7.826, 5.951, 19.431], [2.223, 6.763, 16.223], [0.666, 8.351, 12.213]]}, "run_times": ["melt and quench of 2 cells with the learned potential PET-MAD, 64 runs (166 atoms): 2,174 to 5,168 s each on 4 vCPUs (AMD EPYC, Intel Xeon).", "r²SCAN relaxation, 128 runs (166 atoms): 127 to 1,199 s each on 16 vCPUs (AMD EPYC, Intel Xeon).", "HSE06 single point, 3 runs (166 atoms): 508 to 997 s each on 16 vCPUs (AMD EPYC, Intel Xeon)."]}